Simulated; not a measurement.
{"formula": "BaHgSe2", "space_group": "Pmc2_1", "property": "relaxed structure and ground state", "method": {"name": "LDA", "program": "dft", "in_general": "The crystal is relaxed with density functional theory in a plane-wave PAW code, using LDA, the local density approximation, with spin. DFT starts from a learned potential's guess (PET-MAD or PET-OMat) where that lies near the starting structure, and from the starting structure too where the guess goes far. A few collinear magnetic orders are tried wherever a moment survives, and the relaxation keeps the starting symmetry unless such an order lowers it. All this is at 0 K, for perfectly ordered crystals, without zero-point energy, spin–orbit coupling, a Hubbard U or long-range dispersion forces.", "caveats": ["Its PAW files were made for PBE, and in tests two programs' LDA formation energies typically differed by 0.01 eV per atom, and by 0.02 in oxides."]}, "structure": {"cell": {"a": 4.309, "b": 14.551, "c": 7.428}, "sites": [["Ba", "2a", 0, 0.1015, 0], ["Ba", "2a", 0, 0.3924, 0.318], ["Hg", "2b", 0.5, 0.1437, 0.5127], ["Hg", "2b", 0.5, 0.3505, 0.8395], ["Se", "2a", 0, 0.2295, 0.6267], ["Se", "2b", 0.5, 0.0165, 0.274], ["Se", "2b", 0.5, 0.2584, 0.1175], ["Se", "2b", 0.5, 0.4718, 0.6082]], "relaxed_in": "LDA", "starting_structure": "a measured one from the Crystallography Open Database", "before_relaxation": {"space_group": "Pmc2_1", "cell": {"a": 4.358, "b": 14.881, "c": 7.59}, "sites": [["Ba", "2a", 0, 0.1017, 0], ["Ba", "2a", 0, 0.3917, 0.322], ["Hg", "2b", 0.5, 0.1423, 0.5058], ["Hg", "2b", 0.5, 0.3504, 0.8371], ["Se", "2a", 0, 0.2247, 0.6183], ["Se", "2b", 0.5, 0.0166, 0.2766], ["Se", "2b", 0.5, 0.2608, 0.1106], ["Se", "2b", 0.5, 0.4703, 0.612]]}}, "values": {"volume_Å3_per_atom": 29.11, "density_g_per_cm3": 7.07, "formation_energy_eV_per_atom": -1.177, "band_gap_eV": 0.81, "least_direct_gap_eV": 0.87, "magnetic_order": "none"}, "measured": ["Measured at 153 K: a = 4.358 Å, b = 14.881 Å and c = 7.590 Å (Li et al., Journal of the American Chemical Society, 2016; COD 4125072). The relaxed volume is 5.4% smaller. In the measured cell, the relaxed fractional coordinates put every atom within 0.09 Å of its measured place."], "notes_on_the_results": {"notes": ["Relaxed BaHgSe₂: space group Pmc2_1, 16 atoms in the primitive cell, 29.11 Å³ per atom, 7.07 g/cm³", "Neighbours: Ba1 has 7 Se at 3.21 to 3.34 Å. Ba2 has 7 Se at 3.26 to 3.31 Å. Hg1 has 5 Se (3 at 2.56 to 2.63 and 2 at 3.03 to 3.38 Å). Hg2 has 5 Se (2 at 2.46, 2 at 3.20 and 1 at 3.27 Å, the nearest two 167° apart). Se1 has 4 Hg (2 at 2.63 and 2 at 3.20 Å, the nearest two 110° apart) and 2 Ba at 3.30 and 3.34 Å. Se2, Se3 and Se4 have 2 Hg (1 at 2.46 to 2.56 and 1 at 3.03 to 3.38 Å) and 4 Ba at 3.21 to 3.31 Å. The shortest Hg–Hg distance is 3.87 Å.", "Formation energy: −1.177 eV per atom, from bcc Ba (space group Im-3m), solid Hg (space group R-3m) and trigonal Se (space group P3_121).", "Magnetism: no moments survive from a start with parallel spins.", "Band gap (LDA): 0.81 eV, indirect, from a point near k = (0.05, 0, 0) to the zone-boundary point k = (0, 0.5, 0). At their nearest, the two edges' k-points lie 0.23 Å⁻¹ apart. The least direct gap is 0.87 eV, at the zone-boundary point k = (0, 0.5, 0). Here k is in the reciprocal axes of the conventional cell."]}, "run_times": {"this_calculation": ["LDA single point, 2 runs (16 atoms): 27 s (80 k-points) and 52 s (24 k-points, spin-polarised) on 4 vCPUs.", "LDA relaxation (16 atoms, 24 k-points, 6 steps): 27 s on 4 vCPUs (AMD EPYC).", "LDA single point with band energies (16 atoms, 60 k-points, bands at 76 k-points): 23 s on 16 vCPUs (AMD EPYC).", "LDA single point with band energies, 2 runs (16 atoms, 60 k-points): 43 s (bands at 17 k-points) and 51 s (bands at 16 k-points) on 4 vCPUs (AMD EPYC).", "Together these used 19 vCPU-minutes."]}}